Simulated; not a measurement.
{"formula": "La8CoCu2", "space_group": "C2/m", "property": "plasma frequency and Fermi velocity", "method": {"name": "r²SCAN", "program": "The DFT code and BoltzTraP2 26.3.1", "known_error": "In our tests on 28 metals, its plasma frequencies missed the measured ones by 13% in the median and were mostly too high, most of all in the magnets Fe and FeSn, at 1.7 and 2.6 times the measured."}, "notes": ["BoltzTraP2 interpolated the bands from 3746 irreducible k-points. The sums over the Fermi surface are at 300 K, without spin–orbit coupling. The plasma frequency is Drude's, unscreened. All electrons are taken to have one mean free path λ, which isn't calculated. Correlations that make electrons heavier are left out.", "These are the figures of the magnetic order that is given, and can change much with that order.", "The remaining notes are on the crystal's structure and ground state.", "r²SCAN puts the magnetic metals Cr, Fe and Co too low in energy beside many of their compounds, so one that has been made can seem unstable, most of all where that element is among its competing phases."], "caution": "The crystal's structure or ground state is in some doubt; see the notes after the results.", "structure": {"cell": {"a": 19.156, "b": 3.936, "c": 9.131, "beta": 92.5}, "sites": [["La", "4i", 0.0932, 0, 0.5062], ["La", "4i", 0.1553, 0, 0.9905], ["La", "4i", 0.2681, 0, 0.6678], ["La", "4i", 0.4976, 0, 0.8038], ["Co", "2a", 0, 0, 0], ["Cu", "4i", 0.3392, 0, 0.2717]], "relaxed_in": "r²SCAN", "starting_structure": "a calculated one from the Alexandria database"}, "values": {"plasma_frequency_eV": 2.15, "rms_fermi_velocity_1e5_m_per_s": 2.38, "resistivity_times_mean_free_path_1e-16_ohm_m2": 27.4, "lowest_plasma_frequency_eV": 1.89, "highest_plasma_frequency_eV": 2.43, "resistivity_times_mean_free_path_along_best_axis_1e-16_ohm_m2": 22.7, "resistivity_times_mean_free_path_along_worst_axis_1e-16_ohm_m2": 33.2, "spin_polarisation_of_current_percent": 28}, "ground_state": {"method": "r²SCAN", "program": "dft", "energy_above_hull_meV_per_atom": 53, "magnetic_order": "ferromagnetic", "kind_of_order_is_decided_in_this_method": false}, "notes_on_the_results": {"notes": ["The plasma frequency is 2.43 eV along b, 2.11 at 14° from [101] and 1.89 at 25° from [10−1], with a root mean square of 2.15.", "The resistivity times λ is 22.7 × 10⁻¹⁶ Ω m² along b, 28.3 at 23° from [101] and 33.2 at 16° from [10−1], with a harmonic mean of 27.4.", "The mean plasma frequency is 1.73 eV for the majority spin and 1.29 eV for the minority spin, which add in squares. In these sums the two spins have 0.55 and 0.43 states per eV and atom, with root-mean-square velocities of 2.56 and 2.14 × 10⁵ m/s. With one relaxation time, the current's spin polarisation is 28%, in favour of the majority spin.", "The remaining notes are on the crystal's structure and ground state.", "The magnetic order is undecided, since a rougher run with opposed spins, which are slight within the atomic spheres, ended near or below parallel spins and wasn't followed up. DFT often gives a metal weak moments that the real one lacks, so this one's may not be real."]}, "run_times": {"this_property": ["r²SCAN single point with band energies, 17 runs (11 atoms, 270 k-points, spin-polarised): from 78 s (bands at 457 k-points) to 4.3 min (bands at 535 k-points) on 16 vCPUs, summing to 38 min.", "BoltzTraP2, band interpolation and Boltzmann transport, 4 runs (11 atoms): from 4 s (16 bands, 69 irreducible k-points) to 10 s (17 bands, 1,278 irreducible k-points) on 4 vCPUs (Intel Xeon), summing to 22 s.", "BoltzTraP2, band interpolation and Boltzmann transport (11 atoms, 17 bands, 3,746 irreducible k-points): 35 s on 32 vCPUs (Intel Xeon).", "Together these used 10 vCPU-hours."]}}